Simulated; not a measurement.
{"formula": "MgCo4(P2O7)4", "space_group": "P1", "property": "relaxed structure and formation energy", "method": {"name": "r²SCAN+U (U = 2.3 eV on Co)", "program": "dft", "known_error": "On oxides and halides with a U in our tests, it missed measured formation enthalpies by 0.03 eV per atom and volumes by 1% on average. Its competing phases and elements may have used any of our builds. Put on one zero, their energies agreed within 0.13 meV per atom in nine of ten, but about one magnetic run in fifty ended in another state."}, "notes": ["The hull is built from a list of measured and predicted phases of these elements, in the same method. Most of those were relaxed by a learned potential and then loosely by DFT, which in a few left the potential's cell as it was.", "The energies of the metals with a U, and of O₂, F₂ and Cl₂, each have a shift that is fitted to measured formation enthalpies.", "A label such as Co1 counts that element's sites, in the structure's order.", "The formation energy is relative to hcp Mg, Co's fitted energy, black P (measured enthalpies usually start from red P or else from white P, which lies higher) and O₂'s fitted energy.", "In our tests on oxides, the gap in r²SCAN with a U missed measured ones by 0.5 eV on average, and was about as often too wide as too narrow.", "r²SCAN+U can choose the wrong magnetic order, or give one to a crystal that really has none."], "caution": "Some of these results are doubtful; see the notes after them.", "structure": {"cell": {"a": 6.928, "b": 8.085, "c": 9.393, "alpha": 90.77, "beta": 108.44, "gamma": 89.66}, "sites": [["Mg", "1a", 0.0034, -0.0018, 0.0037], ["Co", "1a", 0.1933, 0.1665, 0.4154], ["Co", "1a", 0.2214, 0.2364, 0.9035], ["Co", "1a", 0.6151, 0.665, 0.9284], ["Co", "1a", 0.6454, 0.7156, 0.4332], ["P", "1a", 0.3738, 0.8511, 0.6379], ["P", "1a", 0.4005, 0.5119, 0.138], ["P", "1a", 0.444, 0.0151, 0.2206], ["P", "1a", 0.4528, 0.3552, 0.7027], ["P", "1a", 0.84, 0.9046, 0.2172], ["P", "1a", 0.8496, 0.478, 0.7217], ["P", "1a", 0.9807, 0.9798, 0.6329], ["P", "1a", 0.9959, 0.3942, 0.1263], ["O", "1a", 0.014, 0.2514, 0.0214], ["O", "1a", 0.0111, 0.112, 0.5281], ["O", "1a", 0.0253, 0.0474, 0.7952], ["O", "1a", 0.0173, 0.3369, 0.2819], ["O", "1a", 0.0377, 0.0003, 0.2491], ["O", "1a", 0.0563, 0.3964, 0.769], ["O", "1a", 0.1473, 0.8357, 0.6425], ["O", "1a", 0.1637, 0.5291, 0.1267], ["O", "1a", 0.3047, 0.016, 0.0576], ["O", "1a", 0.3258, 0.349, 0.5397], ["O", "1a", 0.3937, 0.157, 0.3117], ["O", "1a", 0.388, 0.0135, 0.56], ["O", "1a", 0.4131, 0.3453, 0.0614], ["O", "1a", 0.4093, 0.2102, 0.7913], ["O", "1a", 0.4099, 0.7183, 0.5324], ["O", "1a", 0.436, 0.5223, 0.7724], ["O", "1a", 0.4382, 0.6536, 0.0423], ["O", "1a", 0.4442, 0.8482, 0.2921], ["O", "1a", 0.5155, 0.8484, 0.7965], ["O", "1a", 0.5296, 0.521, 0.2982], ["O", "1a", 0.6708, 0.0424, 0.2166], ["O", "1a", 0.6899, 0.3345, 0.7142], ["O", "1a", 0.7773, 0.8963, 0.5811], ["O", "1a", 0.7933, 0.4827, 0.0624], ["O", "1a", 0.8026, 0.5569, 0.5698], ["O", "1a", 0.8028, 0.8477, 0.0527], ["O", "1a", 0.8322, 0.6109, 0.8367], ["O", "1a", 0.8347, 0.7678, 0.3215]], "relaxed_in": "r²SCAN+U (U = 2.3 eV on Co)", "before_relaxation": {"source": "a calculated one from the Materials Project", "space_group": "P1", "cell": {"a": 7.01, "b": 8.203, "c": 9.522, "alpha": 90.88, "beta": 108.68, "gamma": 90.22}, "sites": [["Mg", "1a", 0, 0, 0], ["Co", "1a", 0.1986, 0.1649, 0.4169], ["Co", "1a", 0.209, 0.2466, 0.8946], ["Co", "1a", 0.6255, 0.6623, 0.9288], ["Co", "1a", 0.6491, 0.7117, 0.4351], ["P", "1a", 0.3849, 0.8578, 0.6423], ["P", "1a", 0.3984, 0.5087, 0.1344], ["P", "1a", 0.4416, 0.0041, 0.2241], ["P", "1a", 0.4549, 0.3589, 0.7026], ["P", "1a", 0.8396, 0.9016, 0.2191], ["P", "1a", 0.8475, 0.4872, 0.7201], ["P", "1a", 0.9895, 0.9806, 0.6324], ["P", "1a", 0.994, 0.3941, 0.1234], ["O", "1a", 0.0085, 0.2514, 0.0172], ["O", "1a", 0.0186, 0.1143, 0.5297], ["O", "1a", 0.0305, 0.0507, 0.7939], ["O", "1a", 0.0308, 0.3344, 0.2807], ["O", "1a", 0.0348, 0.0021, 0.2545], ["O", "1a", 0.0537, 0.406, 0.7664], ["O", "1a", 0.1559, 0.8403, 0.6435], ["O", "1a", 0.1615, 0.5292, 0.1189], ["O", "1a", 0.2979, 0.0007, 0.065], ["O", "1a", 0.3263, 0.3501, 0.5398], ["O", "1a", 0.3983, 0.1476, 0.3156], ["O", "1a", 0.3989, 0.0214, 0.5691], ["O", "1a", 0.405, 0.341, 0.0588], ["O", "1a", 0.4093, 0.2197, 0.7942], ["O", "1a", 0.4217, 0.7208, 0.5419], ["O", "1a", 0.4357, 0.5267, 0.7694], ["O", "1a", 0.4451, 0.6471, 0.0401], ["O", "1a", 0.4452, 0.8405, 0.3003], ["O", "1a", 0.5214, 0.8505, 0.8026], ["O", "1a", 0.5238, 0.5174, 0.2952], ["O", "1a", 0.6655, 0.0331, 0.2153], ["O", "1a", 0.6898, 0.3406, 0.7148], ["O", "1a", 0.7869, 0.8956, 0.5802], ["O", "1a", 0.7934, 0.4811, 0.071], ["O", "1a", 0.801, 0.5535, 0.564], ["O", "1a", 0.8103, 0.8463, 0.0557], ["O", "1a", 0.8301, 0.6201, 0.8307], ["O", "1a", 0.8331, 0.7636, 0.32]]}}, "values": {"formation_energy_eV_per_atom": -2.031, "energy_above_hull_meV_per_atom": 113, "band_gap_eV": 0.23, "gap_is_direct": false, "least_direct_gap_eV": 0.26, "density_g_per_cm3": 3.18, "volume_Å3_per_atom": 12.17, "magnetic_order": "ferrimagnetic", "kind_of_order_is_decided_in_this_method": false, "net_moment_μB_per_formula_unit": 0.0, "dimensions_of_bonding": 3, "is_polar": true, "nearest_neighbours_Å": {"P–O": 1.49, "Co–O": 1.86, "Mg–O": 1.99}, "neighbours": {"Mg": "5 O at 1.99 to 2.24 Å", "Co1, Co3 and Co4": "6 O at 1.87 to 2.12 Å [CoO₆ octahedron, uneven bonds, angles 74 to 104°]", "Co2": "6 O at 1.86 to 2.27 Å [CoO₆ octahedron, uneven bonds, angles 74 to 109°]", "P1, P2, P3, P4, P5, P6, P7 and P8": "4 O at 1.49 to 1.62 Å", "O1, O3, O5 and O26": "1 P at 1.52 to 1.55 Å, 1 Mg at 2.02 to 2.24 Å and 1 Co at 2.06 to 2.08 Å", "O2, O4, O6, O10, O11, O12, O13, O14, O16, O17, O18, O19, O20, O23, O24, O25, O27 and O28": "1 P at 1.49 to 1.54 Å and 1 Co at 1.86 to 2.08 Å (P–O–Co 120 to 151°)", "O7, O8, O21 and O22": "2 P at 1.59 to 1.62 Å (127 to 132° apart)", "O9": "1 P at 1.53 Å, 1 Mg at 1.99 Å and 1 Co at 2.27 Å", "O15": "1 P at 1.52 Å and 1 Co at 2.12 Å (P–O–Co 126°)"}, "shortest_distances_of_other_pairs_Å": {"Mg–Co": 2.8}, "lowest_mixture_of_other_formulas": [{"formula": "MgCoP4O12", "space_group": "C2/c", "share_of_atoms": 0.439, "formation_energy_eV_per_atom": -2.465, "structure_is_from": "the Materials Project"}, {"formula": "Co2P2O7", "space_group": "P2_1/c", "share_of_atoms": 0.268, "formation_energy_eV_per_atom": -2.133, "structure_is_from": "the Materials Project"}, {"formula": "CoP2O6", "space_group": "C2/c", "share_of_atoms": 0.22, "formation_energy_eV_per_atom": -2.231, "structure_is_from": "the Materials Project"}, {"formula": "O2", "share_of_atoms": 0.073}], "energy_above_that_mixture_meV_per_atom": 113}, "notes_on_the_results": {"notes": ["DFT reaches this structure both by itself and after a learned potential has taken the relaxation's first steps. No distortion of lower symmetry was looked for, except any that an order of spins or orbitals brings, so the crystal may be unstable against one.", "Through its 5 O, Mg shares a face with 1 Co, an edge with 1 P, and corners with 2 Co and 3 P. Through their 6 O, Co1 and Co3 each share corners with 1 Mg and 6 P. Through its 6 O, Co2 shares a face with 1 Mg, and corners with 6 P. Through its 6 O, Co4 shares corners with 6 P. Through its 4 O, each P shares an edge with 0 to 1 Mg, and corners with 0 to 1 Mg, 3 Co and 1 P (P–O–P 127 to 132°).", "No other structure of this formula was found to lie lower.", "Occupations of the d shells' natural orbitals, out of 1 for each spin, with U = 2.3 eV on Co: Co1, majority 1.00 × 3, 0.99, 0.97 and minority 0.97, 0.32, 0.21, 0.16 × 2; Co2, majority 1.00 × 3, 0.99 × 2 and minority 1.00, 0.32, 0.25, 0.18, 0.11; Co3, majority 1.00 × 3, 0.99 × 2 and minority 1.00, 0.32, 0.21, 0.17, 0.15; Co4, majority 1.00 × 3, 0.99 × 2 and minority 1.00, 0.32, 0.22, 0.14, 0.12.", "The electrons with a U may settle in several states, and this is the lowest that a search found in this cell.", "The band gap is indirect, from the zone-boundary point k = (0.5, 0.5, −0.5) to the zone-boundary point k = (0.5, 0.5, 0). Both edges of the gap belong to the spin of the positive moments. The least direct gap within one spin lies at the zone-boundary point k = (0.5, 0.5, −0.5). Here k is in the reciprocal axes of the conventional cell."]}, "run_times": {"relaxation_and_ground_state": ["The learned potential PET-OMat, first guess at the structure, which DFT may not use (41 atoms): 25 s on 4 vCPUs (Intel Xeon).", "r²SCAN+U single point, 58 runs: from 20 s (41 atoms, 12 k-points, spin-polarised, light settings) to 8.9 min (41 atoms, 200 k-points, spin-polarised) on 16 vCPUs, summing to 91 min.", "r²SCAN+U search for the lowest filling of the orbitals, 3 runs (41 atoms, 8 k-points, spin-polarised, light settings): 58 s to 8.2 min each on 16 vCPUs, summing to 11 min.", "r²SCAN+U relaxation, 6 runs: from 89 s (41 atoms, 36 k-points, spin-polarised, 9 steps) to 16 min (82 atoms, 24 k-points, spin-polarised, 11 steps) on 16 vCPUs, summing to 33 min.", "r²SCAN+U single point with band energies, 2 runs (41 atoms, 90 k-points, spin-polarised): 87 s (bands at 37 k-points) and 2.8 min (bands at 157 k-points) on 16 vCPUs (AMD EPYC).", "Together these used 37 vCPU-hours."]}}